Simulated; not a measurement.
{"material": "amorphous SiO₂/largely crystalline HfO₂ with an oxide layer of Pr, at 10.9×10¹⁴ cations/cm²", "family": "thinner and thicker dipole layers between amorphous silica and largely crystalline hafnia", "design": {"dopant": "Pr", "codopant": null, "share": 50, "cations": 12}, "added_cations_1e14_per_cm2": {"Pr": 10.88}, "method": "Learned potentials made this structure. NEP89 quenched the two films, and PET-MAD relaxed them, and then, with every mass set to 25 u, melted the middle of the stack at 5000 K, held it at 3200 K for 4.5 ps, cooled it to 1400 K in 9 ps and then to 100 K, and relaxed it. r²SCAN in our DFT code at 500 eV (PAW, Γ point, dipole correction) then relaxed it for up to 12 steps, towards 0.12 eV/Å. Atoms tagged 0 stayed where the potentials put them, and those tagged 2 moved as one body. The undoped stacks' and crystalline oxides' values were calculated beforehand in our DFT code, with the same PAW files. A threshold shift is the vacuum step of a blank, which is the same stack with a layer of HfO₂, less this stack's. The learned potential is poor for open 4f shells, so it melted La in place of Pr, and only the DFT relaxation tells the two apart. There Pr is trivalent, with its 4f electrons held in the core, so their levels are left out of the gap. The blank's layer has as many cations as this one. What HSE06 adds to the blank is taken from a blank with eight. No cell was tested for whether bonds still join the silica to the hafnia.", "check_against_measurements": "At this dose the method failed its check. With La, Al and Y, mean shifts from the blank were 0.37 V off, where predicting no shift gives 0.29, though the three came out in the measured order. From the stack with no layer, which wasn't the check's zero, they were 0.20 V off. The measured values were interpolated or scaled from other doses, and the other elements and quantities are unchecked at this one. No measured shift was compared for Pr.", "limits": "There is no silicon channel, gate metal or fixed charge, and the layer was put at the interface by hand. The potentials have no explicit long-range electrostatics. PET-MAD's energies favour large dipoles more than r²SCAN's do, so it probably exaggerates differences between layers. The slab's free faces can set its gap. The melt's height is fixed by an assumed volume for each oxide, which the added thickness mostly repeats.", "note": "This is one small glass. Its step scatters from glass to glass by 0.6 to 1.2 V, depending on the layer, so only the mean of many is a prediction. A state's shares are as our DFT code divides it among the atoms, and another division would give other shares.", "caution": "Some of these results are doubtful; see the notes after them.", "zero_of_the_shifts": "The blank only adds HfO₂ to HfO₂, which should shift nothing, yet its vacuum step lies 0.41 ± 0.05 V from that of the stack with no layer, for an unknown cause. So the zero of these shifts is unsure by about that much, and those from the blank were mostly more negative than the measured ones.", "threshold_shift_of_all_cells_V": {"mean": -0.858, "standard_error": 0.08, "cells": 127, "mean_from_the_stack_with_no_layer": -0.445}, "r2SCAN": {"vacuum_step_hafnia_less_silica_eV": -0.977, "slab_gap_eV": 4.084, "highest_filled_state_shares": {"O": 0.94, "Si": 0.0, "Hf": 0.01, "Pr": 0.04}, "lowest_empty_state_shares": {"O": 0.55, "Si": 0.03, "Hf": 0.07, "Pr": 0.35}, "threshold_shift_V": -1.345, "largest_force_left_eV_per_angstrom": 0.587, "dopants": {"Pr": {"effective_coordination_number": 5.83, "oxygen_bond_angstrom": 2.427, "share_of_its_oxygens_on_Si": 0.38, "share_of_its_oxygens_on_Hf": 0.51}}, "Si_O_Si_bridges": 42, "oxygens_on_one_Si": 12, "O_O_bonds": 0}, "structure_from_the_learned_potentials": {"cell_angstrom": [10.5, 10.5, 31.0], "elements": "O O O O O Si Si O Si Si Si Si O O O O O O Si O O O Si O Si Si O Si Si O O O O O O Si O O O O Si O O O O Si Si Si O O O Si Si Si O O O O O O O Si O O O Si O O Si Si O O Hf Hf O Hf Hf O Hf O O O O O Hf O O O O Hf O O Hf Hf Hf Hf Hf O Hf O O Hf Hf O O O O O O O O Hf O O Hf O Hf O O O O O Hf O O Hf O O O O O Hf O O O O Hf O Hf O O O Hf O O O O O O O O O O Pr O Pr Pr Pr Pr Pr Pr O O Pr O Pr O Pr Pr O O O O Pr", "tags": "111000101010110100111100010011000101110011101011010100111101110001110000212121122211121111122121111122212111222222222221211111122122211121121222111111111111111111111111111111", "positions_angstrom": [[7.261, 0.737, 9.814], [1.421, 7.662, 10.004], [10.206, 6.461, 13.761], [3.056, 2.138, 5.345], [9.836, 2.84, 7.638], [6.588, 8.017, 8.594], [9.471, 5.747, 12.472], [6.633, 6.939, 7.39], [2.839, 8.229, 9.426], [5.746, 5.693, 6.902], [5.551, 3.747, 11.369], [9.728, 3.36, 6.083], [9.237, 9.708, 10.497], [3.594, 9.445, 13.205], [7.892, 8.933, 8.44], [2.29, 10.432, 11.136], [4.562, 0.267, 6.512], [6.863, 2.815, 7.578], [6.677, 6.664, 11.557], [6.316, 2.404, 12.048], [7.686, 0.294, 12.339], [6.58, 7.381, 10.085], [1.737, 2.535, 6.178], [1.404, 1.349, 7.255], [3.181, 6.99, 6.758], [0.994, 6.07, 10.1], [0.522, 5.616, 8.587], [4.098, 9.515, 7.379], [9.265, 10.294, 12.001], [2.968, 6.582, 13.096], [2.936, 9.624, 8.53], [5.341, 8.984, 8.268], [10.031, 4.957, 6.208], [10.365, 0.972, 12.018], [1.696, 6.51, 6.357], [1.258, 1.2, 11.196], [3.826, 8.459, 10.688], [4.234, 4.237, 12.157], [3.284, 7.019, 8.392], [5.412, 4.876, 8.264], [3.739, 9.773, 11.653], [0.726, 1.65, 9.719], [6.475, 5.051, 11.264], [1.871, 3.975, 6.947], [3.668, 2.206, 14.42], [6.883, 3.196, 5.983], [2.849, 5.134, 12.425], [2.235, 2.545, 13.731], [3.531, 8.483, 6.256], [3.571, 6.742, 19.877], [0.426, 2.668, 5.223], [7.016, 5.851, 16.968], [5.512, 3.273, 8.378], [0.095, 1.511, 8.21], [10.216, 5.904, 11.046], [9.082, 4.27, 12.923], [2.159, 5.236, 10.919], [5.772, 4.944, 17.518], [6.562, 4.777, 5.854], [5.117, 0.179, 11.401], [8.14, 2.123, 15.407], [8.44, 10.224, 9.194], [9.449, 0.382, 8.113], [4.343, 6.039, 6.178], [8.344, 2.953, 5.375], [6.549, 0.919, 11.276], [5.324, 2.981, 9.942], [8.18, 6.747, 12.222], [0.892, 5.282, 7.048], [4.426, 1.811, 6.136], [4.299, 2.592, 7.559], [5.72, 2.302, 5.288], [7.335, 1.777, 25.347], [9.01, 0.134, 20.249], [2.082, 0.633, 25.767], [0.298, 2.802, 21.691], [3.834, 1.783, 25.347], [0.238, 9.507, 20.197], [0.316, 8.037, 21.568], [2.079, 5.887, 25.775], [0.332, 3.036, 23.768], [9.082, 8.326, 25.716], [1.895, 4.978, 18.115], [10.102, 2.769, 17.331], [3.794, 2.749, 21.65], [5.587, 0.633, 25.77], [0.673, 6.874, 19.824], [2.066, 9.401, 22.025], [9.007, 9.442, 22.074], [5.519, 0.268, 20.423], [5.803, 0.283, 18.315], [0.329, 5.562, 23.96], [3.83, 7.037, 25.344], [2.093, 0.137, 20.321], [9.082, 9.694, 24.238], [1.156, 3.097, 18.421], [7.403, 2.906, 21.617], [3.866, 9.378, 20.146], [6.726, 9.123, 17.701], [3.584, 4.033, 20.09], [9.08, 5.885, 25.777], [0.331, 1.78, 25.347], [5.583, 9.698, 24.242], [5.638, 4.167, 22.037], [5.582, 5.889, 25.774], [2.062, 4.186, 22.144], [5.567, 1.697, 21.847], [10.15, 8.742, 15.741], [7.334, 0.312, 23.949], [5.581, 3.075, 25.722], [9.083, 3.071, 25.73], [2.081, 9.7, 24.238], [2.079, 8.328, 25.71], [0.331, 8.288, 23.757], [7.332, 7.034, 25.347], [0.331, 0.315, 23.952], [9.082, 4.444, 24.255], [7.341, 3.034, 23.768], [5.578, 8.329, 25.716], [3.8, 1.366, 20.003], [3.833, 8.289, 23.758], [4.898, 8.476, 17.335], [2.073, 5.447, 20.469], [0.425, 4.134, 20.125], [8.735, 0.083, 18.139], [7.318, 8.15, 21.708], [8.353, 4.909, 16.98], [7.337, 8.284, 23.76], [3.831, 5.561, 23.961], [5.67, 7.016, 21.522], [3.835, 0.315, 23.954], [5.582, 4.449, 24.252], [2.084, 3.074, 25.722], [9.175, 1.597, 21.67], [7.309, 1.433, 20.076], [8.916, 7.0, 21.247], [0.33, 7.036, 25.344], [9.09, 4.095, 22.146], [3.818, 8.022, 21.611], [9.081, 0.628, 25.768], [7.264, 9.278, 19.993], [7.334, 5.561, 23.96], [2.079, 4.447, 24.251], [3.834, 3.037, 23.765], [6.72, 6.542, 15.541], [2.545, 2.295, 17.29], [5.511, 2.245, 16.442], [2.066, 6.888, 21.945], [2.086, 2.227, 12.116], [1.993, 10.104, 18.257], [2.11, 4.222, 13.619], [7.518, 4.024, 19.849], [9.726, 9.224, 13.064], [7.458, 2.414, 17.796], [0.541, 1.56, 19.746], [8.344, 8.011, 14.517], [9.773, 3.7, 15.022], [5.503, 5.34, 19.941], [2.64, 7.574, 17.766], [1.369, 8.307, 13.928], [4.637, 7.696, 14.688], [6.856, 9.641, 15.73], [0.986, 2.058, 14.647], [3.804, 0.357, 16.997], [5.598, 9.488, 22.105], [0.14, 0.171, 16.79], [2.038, 1.631, 21.833], [3.785, 4.07, 16.33], [6.281, 1.37, 14.54], [5.843, 7.372, 12.711], [2.58, 9.056, 15.747], [3.413, 6.287, 16.008], [7.359, 7.063, 18.086], [9.226, 5.656, 19.374]]}, "structure_after_r2SCAN": {"cell_angstrom": [10.5, 10.5, 31.0], "elements": "O O O O O Si Si O Si Si Si Si O O O O O O Si O O O Si O Si Si O Si Si O O O O O O Si O O O O Si O O O O Si Si Si O O O Si Si Si O O O O O O O Si O O O Si O O Si Si O O Hf Hf O Hf Hf O Hf O O O O O Hf O O O O Hf O O Hf Hf Hf Hf Hf O Hf O O Hf Hf O O O O O O O O Hf O O Hf O Hf O O O O O Hf O O Hf O O O O O Hf O O O O Hf O Hf O O O Hf O O O O O O O O O O Pr O Pr Pr Pr Pr Pr Pr O O Pr O Pr O Pr Pr O O O O Pr", "tags": "111000101010110100111100010011000101110011101011010100111101110001110000212121122211121111122121111122212111222222222221211111122122211121121222111111111111111111111111111111", "positions_angstrom": [[7.326, 0.772, 9.763], [1.414, 7.71, 9.973], [9.874, 5.939, 13.798], [3.056, 2.138, 5.345], [9.836, 2.84, 7.638], [6.588, 8.017, 8.594], [9.426, 5.403, 12.308], [6.633, 6.939, 7.39], [2.862, 8.239, 9.434], [5.746, 5.693, 6.902], [5.572, 3.704, 11.31], [9.728, 3.36, 6.083], [9.239, 9.628, 10.483], [4.007, 9.563, 13.248], [7.892, 8.933, 8.44], [2.373, 10.426, 11.258], [4.562, 0.267, 6.512], [6.863, 2.815, 7.578], [6.715, 6.554, 11.452], [6.312, 2.382, 12.017], [7.67, 0.222, 12.274], [6.537, 7.383, 10.068], [1.737, 2.535, 6.178], [1.404, 1.349, 7.255], [3.181, 6.99, 6.758], [1.098, 6.092, 10.034], [0.522, 5.616, 8.587], [4.098, 9.515, 7.379], [9.219, 10.123, 12.021], [3.006, 6.705, 12.789], [2.936, 9.624, 8.53], [5.341, 8.984, 8.268], [10.031, 4.957, 6.208], [10.4, 0.726, 12.101], [1.696, 6.51, 6.357], [1.212, 1.086, 11.193], [3.855, 8.467, 10.694], [4.292, 4.282, 12.084], [3.284, 7.019, 8.392], [5.412, 4.876, 8.264], [3.844, 9.77, 11.679], [0.671, 1.511, 9.723], [6.498, 4.978, 11.072], [1.871, 3.975, 6.947], [3.411, 2.426, 14.08], [6.883, 3.196, 5.983], [2.941, 5.244, 12.131], [1.972, 2.86, 13.436], [3.531, 8.483, 6.256], [3.126, 6.012, 19.447], [0.426, 2.668, 5.223], [6.671, 5.173, 16.719], [5.512, 3.273, 8.378], [0.095, 1.511, 8.21], [10.517, 5.816, 11.175], [8.942, 3.91, 12.485], [2.426, 5.318, 10.572], [5.464, 4.134, 17.101], [6.562, 4.777, 5.854], [5.152, 0.225, 11.275], [7.385, 1.782, 15.043], [8.472, 10.207, 9.19], [9.449, 0.382, 8.113], [4.343, 6.039, 6.178], [8.344, 2.953, 5.375], [6.607, 0.927, 11.212], [5.298, 2.916, 9.914], [8.278, 6.546, 11.941], [0.892, 5.282, 7.048], [4.426, 1.811, 6.136], [4.299, 2.592, 7.559], [5.72, 2.302, 5.288], [6.875, 1.028, 24.945], [8.524, -0.608, 19.953], [1.622, -0.115, 25.365], [-0.15, 2.075, 21.297], [3.374, 1.035, 24.945], [-0.234, 8.788, 19.86], [-0.128, 7.273, 21.172], [1.619, 5.138, 25.373], [-0.128, 2.288, 23.366], [8.622, 7.578, 25.314], [1.422, 4.217, 17.702], [9.483, 1.948, 16.918], [3.344, 2.035, 21.224], [5.127, -0.116, 25.368], [0.233, 6.137, 19.42], [1.612, 8.644, 21.649], [8.521, 8.708, 21.709], [5.083, -0.473, 20.117], [5.467, -0.428, 18.043], [-0.13, 4.814, 23.558], [3.37, 6.288, 24.943], [1.636, -0.617, 19.992], [8.623, 8.946, 23.836], [0.555, 2.371, 17.962], [6.939, 2.183, 21.228], [3.432, 8.66, 19.812], [6.348, 8.377, 17.494], [3.17, 3.3, 19.63], [8.62, 5.136, 25.376], [-0.129, 1.031, 24.946], [5.123, 8.949, 23.84], [5.177, 3.433, 21.611], [5.122, 5.14, 25.372], [1.628, 3.453, 21.719], [5.078, 0.96, 21.51], [9.948, 8.033, 15.64], [6.874, -0.437, 23.548], [5.121, 2.327, 25.32], [8.623, 2.323, 25.328], [1.621, 8.952, 23.836], [1.619, 7.58, 25.308], [-0.129, 7.54, 23.356], [6.873, 6.285, 24.945], [-0.129, -0.434, 23.55], [8.622, 3.695, 23.853], [6.881, 2.286, 23.367], [5.118, 7.581, 25.314], [3.359, 0.615, 19.597], [3.373, 7.54, 23.356], [4.498, 7.772, 17.14], [1.635, 4.703, 20.034], [-0.025, 3.382, 19.718], [8.235, -0.707, 17.853], [6.864, 7.375, 21.336], [8.084, 4.348, 16.715], [6.877, 7.535, 23.358], [3.371, 4.813, 23.56], [5.218, 6.262, 21.106], [3.375, -0.434, 23.552], [5.122, 3.701, 23.85], [1.624, 2.326, 25.32], [8.76, 0.871, 21.33], [6.862, 0.682, 19.797], [8.49, 6.266, 20.917], [-0.13, 6.287, 24.942], [8.634, 3.383, 21.719], [3.378, 7.258, 21.218], [8.621, -0.12, 25.366], [6.801, 8.54, 19.672], [6.874, 4.812, 23.559], [1.619, 3.699, 23.849], [3.374, 2.288, 23.363], [6.493, 6.03, 15.37], [1.89, 1.392, 16.957], [4.824, 1.455, 16.247], [1.63, 6.13, 21.533], [1.887, 2.34, 11.901], [1.552, 9.198, 18.011], [1.934, 4.47, 13.151], [7.036, 3.248, 19.439], [9.55, 8.986, 13.075], [6.932, 1.643, 17.397], [0.083, 0.798, 19.297], [8.043, 7.566, 14.298], [9.094, 3.272, 14.761], [5.079, 4.615, 19.519], [2.18, 6.847, 17.394], [1.018, 7.724, 13.818], [4.461, 7.336, 14.62], [6.451, 8.919, 15.504], [0.794, 2.538, 14.468], [3.433, -0.372, 16.954], [5.154, 8.72, 21.743], [-0.243, -0.557, 16.78], [1.581, 0.907, 21.431], [3.277, 3.407, 16.206], [5.466, 0.984, 14.158], [6.007, 7.199, 12.723], [2.393, 8.502, 15.436], [3.135, 5.669, 15.702], [6.828, 6.235, 18.016], [8.755, 4.881, 19.095]]}, "notes_on_the_results": {"known_limit": "Where our DFT code holds a lanthanide's 4f shell in the core, it uses pslibrary's PAW files with an added f projector. That projector was set by agreement with VASP, so a repeat in VASP isn't wholly independent. "}, "run_times": ["melt and quench of 2 cells with the learned potential PET-MAD, 64 runs (174 atoms): 2,315 to 6,805 s each on 4 vCPUs (AMD EPYC, Intel Xeon).", "r²SCAN relaxation in our DFT code, 128 runs (174 atoms): 188 to 1,014 s each on 16 vCPUs (AMD EPYC, Intel Xeon).", "HSE06 single point in our DFT code, 4 runs (174 atoms): 614 to 946 s each on 16 vCPUs (AMD EPYC, Intel Xeon)."]}